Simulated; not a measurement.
{"formula": "ZnNiGaO4", "space_group": "C2/c", "property": "band gap", "method": {"name": "HSE06, without phonons or spin–orbit coupling", "program": "dft", "known_error": "In our tests on 44 magnetic insulators of 3d metals, HSE06 missed the measured gap, mostly an edge of absorption, by 0.7 eV on average, and was usually too wide."}, "notes": ["HSE06's band edges were sought on its k-mesh, at points where the ground state's bands lie at or near their edges, and where its own levels pointed to a narrower gap. So a place that symmetry doesn't fix is usually taken from those bands, and is only rough.", "HSE06 can hold up moments and open a false gap in a compound that is really a metal, as many with one d electron or a mixed valence are.", "Coordinates of k are in the reciprocal axes of the conventional cell.", "The remaining notes are on the crystal's structure and ground state.", "r²SCAN+U can choose the wrong magnetic order, or give one to a crystal that really has none.", "With a U, an order of the d orbitals can distort a crystal far more than it really does."], "caution": "The crystal's structure or ground state is in some doubt; see the notes after the results.", "structure": {"cell": {"a": 8.136, "b": 8.109, "c": 5.897, "beta": 133.43}, "sites": [["Zn", "4e", 0, 0.38, 0.25], ["Ni", "4c", 0.25, 0.25, 0], ["Ga", "4a", 0, 0, 0], ["O", "8f", 0.0126, 0.2402, 0.9914], ["O", "8f", 0.2262, 0.0154, 0.9675]], "relaxed_in": "r²SCAN+U (U = 2.4 eV on Ni)", "starting_structure": "a calculated one from the Alexandria database"}, "values": {"band_gap_eV": 1.91, "gap_type": "indirect", "valence_top_at": "Γ", "conduction_bottom_at": "near k = (0.97, 0, −0.26)", "least_direct_gap_eV": 2.22, "least_direct_gap_at": "near k = (0.99, 0, −0.73)", "sizes_of_the_largest_moments_within_atomic_spheres_μB": {"Ni": 0.9, "O": 0.1}}, "ground_state": {"method": "r²SCAN+U", "program": "dft", "energy_above_hull_meV_per_atom": 2, "band_gap_eV": 0.41, "magnetic_order": "antiferromagnetic", "kind_of_order_is_decided_in_this_method": false}, "notes_on_the_results": {"notes": ["The remaining notes are on the crystal's structure and ground state.", "The crystal's relaxation began in space group Imma with 14 atoms in the primitive cell, and didn't keep that symmetry.", "The magnetic order is undecided, since the lowest states are too close to rank with confidence.", "The gap depends on the order: in r²SCAN+U and on the same k-points, another state, with a net moment of 1.0 μB per formula unit, has a gap that is 0.14 eV narrower.", "Against the structure on which the magnetic orders were first compared, the lowest one's relaxation strains the crystal by up to 3.0% and shifts atoms by up to 0.07 Å."]}, "run_times": {"this_property": ["HSE06 single point with band energies (14 atoms, 48 k-points, bands at 4 k-points, spin-polarised): 70 s on 16 vCPUs (AMD EPYC)."]}}